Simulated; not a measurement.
{"subject": "Diffusion of one Al adatom on W(110) under 1.5% of biaxial compression", "series": ["Adatoms on W(110) under 1.5% of biaxial compression, in which the adatom changes", "Al adatoms on W(110), under strain, in which the biaxial strain changes"], "substrate": "The cell has W₆₄ and one adatom, in 10.79 × 10.79 Å at 109°, and is 22.2 Å high. It was cut from the bcc crystal (a = 3.162 Å in r²SCAN+rVV10), with close-packed rows along x, and its lowest 32 atoms are held. The clean slab was relaxed in each semilocal method, also from one random shake, which found nothing lower by over 0.02 eV. No other reconstruction was tried, whatever the real face does.", "method": {"r²SCAN+rVV10": "Plane-wave PAW in the DFT code, with a cutoff of 450 eV (the middle of a smooth one), 3 × 3 k-points centred on Γ, Gaussian smearing of 0.15 eV extrapolated to zero, and a dipole correction. Sites and saddles were run without spin, unless a test of each found a lower magnetic state. Each site and saddle is converged to 0.03 eV/Å on DFT's own forces, and each saddle's DFT curvature along its path is negative or nearly zero, unless a doubt says otherwise. Forces had an SCF tolerance of 1e-6 eV an atom, which is looser than the default. Each energy had the default, and the program's search for lower electronic states.", "PBEsol": "Converged in the same way at its own lattice constant (-0.2%), with a cutoff of 420 eV. Its points began at r²SCAN+rVV10's, and it had no search of its own for other sites or paths.", "RPBE": "Converged in the same way at its own lattice constant (+1.1%), with a cutoff of 420 eV. Its points began at r²SCAN+rVV10's, and it had no search of its own for other sites or paths.", "search": "The learned potential PET-MAD-S v1.6.0, corrected to this case's 11 r²SCAN+rVV10 points, proposed the structures. From 6 unlike places it found 1 site and traced 2 paths between sites, and 2 exchanges with one surface atom, of which DFT followed the lowest if it came within about 0.6 eV of the hops. Every energy here is DFT's, but which sites a saddle joins, and the stability of each point in other directions, rest on that corrected potential. An exchange that DFT didn't follow can still end far below the adatom's lowest site.", "left_out": "The energies have no zero-point or thermal part, and no spin–orbit coupling. The cell is neutral, and the surface has no defects but those named."}, "known_errors": ["No measurement on a strained, capped, alloyed or partly covered metal was compared. Against 87 measured barriers on flat faces, mostly of metals, r²SCAN+rVV10's median error is 26% (0.08 eV), more often too high than too low, which misses our mark of 20%. Between cases that share an adatom or a substrate and differ by over 0.1 eV, it has the right order in 169 of 186 pairs, with a mean error of 47% of the mean difference. The measurements have errors too, and those of different laboratories sometimes differ severalfold. On the 67 that all three have, the median errors are 25% in r²SCAN+rVV10, 26% in PBEsol and 19% in RPBE.", "Against 26 measured adsorption energies of metal atoms, nearly all on metals, r²SCAN+rVV10's median error is 26% (0.53 eV; always guessing the measured median gives 15%), and it binds too strongly in 21. That misses our mark of 10%.", "A harder search from other starts, begun on another potential, was made for 24 random cases of this sort. It changed none of 31 barriers by over 0.03 eV, and 2 more had a value in only one of the searches. Rearranged structures are only met by chance, and it met one over 0.1 eV below the usual search's lowest in 1 of those cases. In one its lowest site was 1.6 eV (20%) higher.", "In 15 random cases on flat metals, two more layers with a finer k-mesh and more vacuum changed barriers by a mean of 0.01 eV (2% of their mean size) and at most 0.03 eV, and adsorption energies by a mean of 0.04 eV (1% or less of their mean size) and at most 0.14 eV. In 1 case the larger cell gave no barrier. In one more the two cells' lowest sites were unlike structures, 2.8 eV apart.", "In 11 random cases on flat metals, a wider cell changed barriers by a mean of 0.01 eV (3% of their mean size) and at most 0.07 eV, and adsorption energies by a mean of 0.04 eV (1% of their mean size) and at most 0.11 eV. In one more the two cells' lowest sites were unlike structures, 1.1 eV apart."], "meanings": "An adsorption energy is from the clean slab and the free atom, and is negative where the atom binds. A barrier for hopping is the highest saddle on the lowest route that was found from the adatom's lowest site to a copy of it, less that site's energy. A structure counts as rearranged, and not as a site, if an atom of the slab has left its place, or if the adatom lies over 2 Å below where it would touch the slab from above (by covalent radii).", "energies_eV": {"barrier for hopping, in the easiest direction": {"r²SCAN+rVV10": 0.588, "PBEsol": 0.539, "RPBE": 0.512}, "adsorption energy": {"r²SCAN+rVV10": -4.264, "PBEsol": -4.219, "RPBE": -3.566}}, "agreement_between_methods": ["The barrier for hopping spans 0.076 eV among these 3 methods, or 14% of their mean size.", "The adsorption energy spans 0.698 eV among these 3 methods, or 17% of their mean size.", "They agree on the sign of each energy that more than one of them gives."], "rates_per_second": {"about": "At 25, 100, 250 and 400 °C, for crossing one copy of that saddle from the site that its barrier counts from, by transition-state theory with no tunnelling or recrossing. Every method takes r²SCAN+rVV10's prefactors, which treat the adatom alone, on a held slab, as a quantum harmonic oscillator. The prefactors haven't been checked against measurements, and an error of 0.1 eV in a barrier changes a rate 49-fold at 25 °C and 5.6-fold at 400 °C.", "hopping, in the easiest direction": {"prefactor": "5.4e12, 5.3e12, 5.2e12, 5.2e12 (from vibrations of 4.0, 6.8 and 9.4 THz at the site, and 5.6 and 8.8 THz across the saddle)", "r²SCAN+rVV10": "6.2e2, 6.1e4, 1.1e7, 2.1e8", "PBEsol": "4.2e3, 2.8e5, 3.4e7, 4.8e8", "RPBE": "1.2e4, 6.5e5, 6.1e7, 7.6e8", "fastest_over_slowest": "19, 11, 5.4, 3.7"}}, "routes_in_r²SCAN+rVV10": {"barrier for hopping, in the easiest direction": "Routes of this height span the whole plane. On the corrected potential one of them has 1 move, of 2.7 Å, and advances by (-2.7, 0.0) Å."}, "sites_and_saddles_in_r²SCAN+rVV10": {"lowest site": {"place": "a long bridge (the lattice's own site)", "nearest_neighbours_A": "2 W at 2.55, 2 W at 2.88", "height_over_the_clean_slab's_outermost_atom_A": 1.96, "most_displaced_atom_of_the_slab": "W, by 0.07 Å", "adatom's_Bader_charge_e": 0.86, "adatom's_Hirshfeld_moment_muB": 0.0, "change_in_the_work_function_eV": -0.3, "atoms_around_the_adatom_A": "Al 0.00 0.00 0.00; W -0.94 -1.33 -1.97; W 0.94 1.33 -1.97; W -1.77 1.25 -1.89; W 1.77 -1.25 -1.89; W 0.00 0.00 -4.15"}, "saddle of the hop": {"energy_over_the_lowest_site_eV": 0.588, "place": "a short bridge", "nearest_neighbours_A": "2 W at 2.56", "height_over_the_clean_slab's_outermost_atom_A": 2.12, "most_displaced_atom_of_the_slab": "W, by 0.07 Å", "adatom's_Bader_charge_e": 0.78, "adatom's_Hirshfeld_moment_muB": 0.0, "change_in_the_work_function_eV": -0.34, "adatom's_rough_share_of_the_motion_along_the_path": 0.97, "atoms_around_the_adatom_A": "Al 0.00 0.00 0.00; W -1.42 -0.02 -2.13; W 1.42 0.02 -2.13; W -0.43 -2.52 -2.09; W 0.43 2.52 -2.09; W -2.26 2.53 -2.10; W 2.26 -2.53 -2.10"}}, "clean_surface": {"work_function_eV": {"r²SCAN+rVV10": 5.06, "PBEsol": 4.96, "RPBE": 4.74}, "top_layer's_d_band_centre_from_the_Fermi_level_eV": {"r²SCAN+rVV10": {"W": -0.02}}}, "free_atom": {"moment_muB": {"r²SCAN+rVV10": 1.0, "PBEsol": 1.0, "RPBE": 1.0}}, "run_times": ["r²SCAN+rVV10 relaxation of a bulk metal in the DFT code (1 atoms): 9 s on 8 vCPUs (AMD EPYC).", "r²SCAN+rVV10 relaxation of a clean slab (64 atoms): 350 s on 16 vCPUs (AMD EPYC).", "search for sites and paths on the learned potential PET-MAD-S v1.6.0 (65 atoms): 174 s on 8 vCPUs (AMD EPYC).", "r²SCAN+rVV10 single points that steer the search in the DFT code, 2 runs (65 atoms): 84 to 172 s each on 16 vCPUs (AMD EPYC 9755, Intel Xeon).", "search for sites and paths on the learned potential PET-MAD-S v1.6.0, corrected to the DFT points so far, 2 runs (65 atoms): 241 to 316 s each on 8 vCPUs (AMD EPYC).", "r²SCAN+rVV10 points that settle a minimum, and its search for lower states, in the DFT code (65 atoms): 381 s on 16 vCPUs (AMD EPYC).", "r²SCAN+rVV10 points that settle a saddle, and its search for lower states, in the DFT code (65 atoms): 444 s on 16 vCPUs (AMD EPYC).", "r²SCAN+rVV10 single point of a clean slab, with the search for lower states, in the DFT code (64 atoms): 361 s on 16 vCPUs (AMD EPYC).", "r²SCAN+rVV10 states of a free atom in the DFT code (1 atoms): 222 s on 8 vCPUs (AMD EPYC).", "r²SCAN+rVV10 single points for the adatom's vibrations in the DFT code, 2 runs (65 atoms): 180 to 182 s each on 16 vCPUs (AMD EPYC).", "PBEsol relaxation of a bulk metal in the DFT code (1 atoms): 8 s on 8 vCPUs (AMD EPYC).", "PBEsol relaxation of a clean slab, 2 runs (64 atoms): 19 to 473 s each on 16 vCPUs (AMD EPYC, AMD EPYC 9755).", "PBEsol single point of a clean slab, with the search for lower states, in the DFT code (64 atoms): 272 s on 16 vCPUs (Intel Xeon 6975P-C).", "PBEsol states of a free atom in the DFT code (1 atoms): 65 s on 8 vCPUs (AMD EPYC).", "PBEsol points that settle a minimum, and its search for lower states, in the DFT code (65 atoms): 242 s on 16 vCPUs (Intel Xeon).", "PBEsol points that settle a saddle, and its search for lower states, in the DFT code (65 atoms): 263 s on 16 vCPUs (AMD EPYC).", "RPBE relaxation of a bulk metal in the DFT code (1 atoms): 7 s on 8 vCPUs (AMD EPYC).", "RPBE relaxation of a clean slab, 2 runs (64 atoms): 35 to 199 s each on 16 vCPUs (AMD EPYC, Intel Xeon 6975P-C).", "RPBE single point of a clean slab, with the search for lower states, in the DFT code (64 atoms): 560 s on 16 vCPUs (Intel Xeon).", "RPBE states of a free atom in the DFT code (1 atoms): 41 s on 8 vCPUs (AMD EPYC).", "RPBE points that settle a minimum, and its search for lower states, in the DFT code (65 atoms): 691 s on 16 vCPUs (Intel Xeon).", "RPBE points that settle a saddle, and its search for lower states, in the DFT code (65 atoms): 346 s on 16 vCPUs (AMD EPYC)."]}